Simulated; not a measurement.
{"formula": "Ni2TaAl", "space_group": "Fm-3m", "property": "relaxed structure and ground state", "method": {"name": "rVV10", "program": "VASP 6.6.1", "in_general": "The crystal is relaxed with density functional theory in VASP, a plane-wave PAW code, using rVV10, a nonlocal van der Waals functional, with spin. DFT starts from a learned potential's guess (PET-MAD or PET-OMat) where that lies near the starting structure, and from the starting structure too where the guess goes far. A few collinear magnetic orders are tried wherever a moment survives, and the relaxation keeps the starting symmetry unless such an order lowers it. All this is at 0 K, for perfectly ordered crystals, without zero-point energy, spin–orbit coupling or a Hubbard U. VASP gives the energies, forces and stresses, and our own optimiser moves the atoms and the cell, with the stress corrected for the finite cutoff."}, "values": {"volume_Å3_per_atom": 13.59, "density_g_per_cm3": 9.94, "formation_energy_eV_per_atom": -0.454, "band_gap_eV": 0.0, "magnetic_order": "none"}, "structure": {"cell": {"a": 6.013}, "sites": [["Ni", "8c", 0.25, 0.25, 0.25], ["Ta", "4a", 0, 0, 0], ["Al", "4b", 0.5, 0.5, 0.5]], "relaxed_in": "rVV10", "starting_structure": "a calculated one from the Materials Project", "before_relaxation": {"space_group": "Fm-3m", "cell": {"a": 5.935}, "sites": [["Ni", "8c", 0.25, 0.25, 0.25], ["Ta", "4a", 0, 0, 0], ["Al", "4b", 0.5, 0.5, 0.5]]}}, "notes_on_the_results": {"notes": ["Relaxed Ni₂TaAl: space group Fm-3m, 4 atoms in the primitive cell, 13.59 Å³ per atom, 9.94 g/cm³", "Neighbours: Ni has 4 Al at 2.60 Å, 4 Ta at 2.60 Å and 6 Ni at 3.01 Å. Ta has 8 Ni at 2.60 Å and 6 Al at 3.01 Å. Al has 8 Ni at 2.60 Å and 6 Ta at 3.01 Å.", "Formation energy: −0.454 eV per atom, from ferromagnetic fcc Ni (space group Fm-3m), bcc Ta (space group Im-3m) and fcc Al (space group Fm-3m).", "Magnetism: no moments. No lower state came from starting with parallel spins.", "Band gap (rVV10): none, so it is a metal. The density of states at the Fermi level, averaged over about 0.1 eV, is 0.56 per eV per atom."]}, "run_times": {"this_calculation": ["VASP, rVV10 single point, 4 runs (4 atoms, light settings): from 30 s (5×5×5 k-mesh, spin-polarised) to 37 s (432 k-points, spin-polarised) on 16 vCPUs, summing to 2.1 min.", "The learned potential PET-OMat, finite-difference Hessian to precondition DFT's relaxation, 2 runs (4 atoms): 9 s each on 4 vCPUs (Intel Xeon).", "VASP, rVV10 relaxation, 2 runs (4 atoms): 77 s (7×7×7 k-mesh, 3 steps) and 4.2 min (2,000 k-points, 7 steps) on 16 vCPUs.", "VASP, rVV10 single point with band energies (4 atoms, 9×9×9 k-mesh, bands at 83 k-points): 41 s on 16 vCPUs (Intel Xeon).", "Together these used 2.3 vCPU-hours."]}}